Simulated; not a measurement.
{"formula": "Mg5AgIn2Ga2", "space_group": "P4/mbm", "property": "electric field gradients and quadrupole couplings", "method": {"name": "r²SCAN", "program": "dft", "known_error": "In our tests on 74 crystals, 83 quadrupole couplings of various elements lay typically 10% from the measured ones, and within 25% four times in five, though small ones can be far off."}, "notes": ["The gradients are for atoms at rest. Vzz is the tensor's principal value of largest size. A coupling is the size of eQVzz/h, for the isotope's tabulated quadrupole moment Q (Stone, IAEA, INDC(NDS)-0833, 2021). A site's number counts its element's sites in the structure's order.", "Spin–orbit coupling is left out, which can move the gradients at and beside In. In our tests it moved some heavy elements' by next to nothing, and Bi's in Bi₂Se₃ by over half."], "caution": "Some of these results are doubtful; see the notes after them.", "structure": {"cell": {"a": 11.78, "c": 3.078}, "sites": [["Mg", "2c", 0, 0.5, 0.5], ["Mg", "8j", 0.0213, 0.201, 0.5], ["Ag", "2a", 0, 0, 0], ["In", "4g", 0.1945, 0.6945, 0], ["Ga", "4g", 0.3632, 0.8632, 0]], "relaxed_in": "r²SCAN", "starting_structure": "a calculated one from the Alexandria database"}, "values": {"sites": {"Mg1": {"Vzz_1e21_V_per_m2": 2.6, "asymmetry": 0.16, "isotope": "25Mg", "quadrupole_coupling_size_MHz": 12.5, "highest_NQR_line_MHz": 3.73}, "Mg2": {"Vzz_1e21_V_per_m2": 1.51, "asymmetry": 0.37, "isotope": "25Mg", "quadrupole_coupling_size_MHz": 7.28, "highest_NQR_line_MHz": 2.13}, "Ag": {"Vzz_1e21_V_per_m2": -3.6, "asymmetry": 0.0}, "In": {"Vzz_1e21_V_per_m2": -4.42, "asymmetry": 0.12, "isotope": "115In", "quadrupole_coupling_size_MHz": 82.5, "highest_NQR_line_MHz": 13.7}, "Ga": {"Vzz_1e21_V_per_m2": 4.49, "asymmetry": 0.24, "Vzz_axis": "along c (towards a neighbouring Ga)", "isotope": "69Ga", "quadrupole_coupling_size_MHz": 18.6, "highest_NQR_line_MHz": 9.37}}}, "ground_state": {"method": "r²SCAN", "program": "dft", "energy_above_hull_meV_per_atom": 81, "magnetic_order": "none"}, "notes_on_the_results": {"notes": ["By Löwdin's projections, Ga's p orbital along the axis of Vzz holds 0.85 electrons, and the two across it 1.10 each on average. These counts move charge from anions to cations, so they compare only between sites with like neighbours, and to about 0.03 electron. In our tests such counts followed large changes of a gradient, but not always those of about 10%.", "At Mg1, Mg2, Ag and In, a coarser mesh of k-points may change the gradient by up to a quarter, or by 0.04 × 10²¹ V/m² where it is small."]}, "run_times": {"this_property": ["r²SCAN single point with electric field gradients, 2 runs (20 atoms): 19 s (198 k-points) and 26 s (432 k-points) on 16 vCPUs (Intel Xeon).", "r²SCAN single point (20 atoms, 198 k-points): 14 s on 16 vCPUs (AMD EPYC).", "Together these used 16 vCPU-minutes."]}}